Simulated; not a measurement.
{"formula": "Ag(O2)F", "space_group": "C222_1", "property": "dielectric response", "method": {"name": "r²SCAN finite displacements for the vibrations and the Born charges, by forces and Berry phases, and HSE06 perturbation theory for the electronic permittivity, at 0 K, in its magnetic order and averaged over that order's domains", "program": "dft", "known_error": "In our tests of this method on magnetic insulators in which HSE06 gave a value, most of them with a U, the electronic permittivity was typically 5% from the measured one (12 crystals, whose mean errors reached 10%), and the static one typically 7% (15, many measured at room temperature, whose mean errors reached 21%)."}, "notes": ["Perturbation theory here doesn't take r²SCAN with spin, so the electronic permittivity is HSE06's, on the same structure.", "The indices and the reflectance, at normal incidence, hold well below the gap and above the vibrations, and the polarisability is by Clausius and Mossotti's relation. A single permittivity is a mean over directions, and the single index and the reflectance follow from the mean electronic permittivity. The principal indices are listed lowest first, and the birefringence is their spread.", "Tensors have x along a and y in the plane of a and b, and a Born tensor is that of the atom at its site's listed position, with a row for each direction of the field.", "The listed frequencies are harmonic, at Γ and transverse, with each degenerate set given once. Stability away from Γ wasn't calculated.", "The static permittivity is for a cell that keeps its shape, so it leaves out any part from a piezoelectric strain.", "The remaining notes are on the crystal's structure and ground state.", "Where the moments lie on non-metals, the gap in r²SCAN can be far narrower than a hybrid functional's.", "r²SCAN can choose the wrong magnetic order, or give one to a crystal that really has none."], "caution": "Some of these results are doubtful; see the notes after them.", "structure": {"cell": {"a": 4.325, "b": 12.856, "c": 4.155}, "sites": [["Ag", "4b", 0, 0.1715, 0.25], ["O", "8c", 0.242, 0.0458, 0.546], ["F", "4b", 0, 0.7463, 0.25]], "relaxed_in": "r²SCAN", "starting_structure": "a calculated one from the Open Quantum Materials Database"}, "values": {"static_permittivity": 7.68, "electronic_permittivity": 3.57, "ionic_permittivity": 4.11, "refractive_index": 1.89, "principal_refractive_indices": [1.685, 1.853, 2.108], "birefringence": 0.423, "reflectance_below_the_gap": 0.095, "electronic_polarisability_Å3_per_formula_unit": 6.36, "static_permittivity_tensor": [[7.02, 0, 0], [0, 7.02, 0], [0, 0, 9.0]], "electronic_permittivity_tensor": [[2.84, 0, 0], [0, 4.44, 0], [0, 0, 3.43]], "born_charges_e": [{"site": "Ag", "mean": 1.25, "tensor": [[1.43, 0, -0.31], [0, 0.98, 0], [-0.37, 0, 1.35]]}, {"site": "O", "mean": 0.12, "tensor": [[0.01, -1.33, -0.27], [-0.12, 0.3, -0.16], [0.13, -0.26, 0.05]]}, {"site": "F", "mean": -1.5, "tensor": [[-1.45, 0, -0.02], [0, -1.59, 0], [0.06, 0, -1.46]]}], "infrared_active_frequencies_cm-1": [39, 44, 80, 85, 109, 160, 162, 206, 213, 231, 243, 269, 273, 292, 314, 1303], "permittivity_that_each_adds": [0.42, 0.89, 0.01, 0.08, 0.0, 0.04, 0.36, 0.85, 0.48, 0.79, 0.11, 0.02, 0.0, 0.01, 0.01, 0.04], "other_optical_frequencies_cm-1": [106, 136, 144, 303, 1413], "highest_polar_longitudinal_frequency_cm-1": 1329}, "ground_state": {"method": "r²SCAN", "program": "dft", "energy_above_hull_meV_per_atom": 69, "magnetic_order": "antiferromagnetic"}, "notes_on_the_results": {"notes": ["Of the 4.11 that the ions add to the mean permittivity, 0.89 comes from the vibration at 44 cm⁻¹ (kinetic energy 61% O and 39% Ag), 0.85 from that at 206 cm⁻¹ (82% F and 11% Ag) and 0.79 from that at 231 cm⁻¹ (87% F and 12% Ag). The lowest vibration that adds 0.1 or more is at 39 cm⁻¹ (54% O and 45% Ag), and adds 0.42. The polar vibrations' mean frequency, weighted by what each adds and taken over inverse squares, is 71 cm⁻¹.", "The lowest optical vibration's kinetic energy is 54% O and 45% Ag, and the highest one's 100% O.", "Where the gap without exact exchange is narrow or closed, as it is here, HSE06's electronic permittivity can be far off.", "For comparison, the crystal was relaxed again and calculated wholly in PBEsol. Its volume there is 6.6% smaller. Its gap on the k-mesh is then 0.90 eV. That gives a mean electronic permittivity of 7.07 and no firm static one, with the lowest vibration at 13 cm⁻¹. That relaxation, and any run in PBEsol with phonons or Berry phases, count in this record's times, but not in its values.", "The remaining notes are on the crystal's structure and ground state.", "The crystal's relaxation began in space group P2_1 with 8 atoms in the primitive cell, and ended within 0.03 Å of the higher symmetry of space group C222_1.", "Only estimates put some other structures of this formula higher, so one may still be lower. They rest partly on a stored DFT result in the DFT code's r²SCAN+D3, shifted by a fit to the scale of the DFT code's r²SCAN, and partly on a structure that a learned potential relaxed, and DFT didn't."]}, "run_times": {"this_property": ["r²SCAN finite-difference Γ-point phonons with their ground state, 2 runs (8 atoms, spin-polarised): 4.2 min (192 k-points) and 13 min (756 k-points) on 16 vCPUs (AMD EPYC).", "r²SCAN single point with Berry-phase polarisation, 49 runs (8 atoms, 486 k-points, spin-polarised): 16 to 26 s each on 16 vCPUs, summing to 18 min.", "HSE06 single point (8 atoms, 72 k-points, spin-polarised): 35 s on 16 vCPUs (AMD EPYC).", "HSE06 DFPT permittivity and Born charges with their ground state (8 atoms, 72 k-points, further k-points of its own for the field's response, spin-polarised): 4.1 min on 16 vCPUs (AMD EPYC).", "PBEsol single point, 2 runs (8 atoms): 10 s (72 k-points, spin-polarised) and 23 s (384 k-points) on 4 vCPUs (AMD EPYC).", "PBEsol relaxation, 4 runs (8 atoms): from 9 s (192 k-points, 2 steps) to 38 s (196 k-points, spin-polarised, 12 steps) on 16 vCPUs (AMD EPYC), summing to 90 s.", "PBEsol single point with band energies (8 atoms, 192 k-points, bands at 522 k-points): 14 s on 16 vCPUs (AMD EPYC).", "PBEsol single point with band energies (8 atoms, 192 k-points, bands at 45 k-points): 16 s on 4 vCPUs (AMD EPYC).", "PBEsol DFPT Γ-point phonons, permittivity and Born charges with their ground state (8 atoms, 192 k-points, further k-points of its own for the field's response): 33 s on 16 vCPUs (AMD EPYC).", "PBEsol DFPT Γ-point phonons with their ground state (8 atoms, 840 k-points): 74 s on 16 vCPUs (AMD EPYC).", "Together these used 12 vCPU-hours."]}}